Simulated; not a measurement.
{"series": "Knocking O off bare MgO(100), from atom 80", "what_changes": "the kick's angle from the normal, at one azimuth", "about": "These values are gathered from the members' own records, and the series may have further members that aren't given here. A pair of members is compared in the methods that have both. The methods disagree on it if two put it in opposite orders, each by more than any stated margin, and it's otherwise too close to tell if one is within that margin. Signs are counted likewise. A percentage is null where the mean size is within the margin. Agreement between methods doesn't show that they're right.", "quantities": [{"quantity": "the least kick that takes it off, in eV", "methods_and_checks": ["Molecular dynamics in r²SCAN in VASP, on few k-points, with each threshold found to within 3%. Where surfaces are compared, each has one site, chosen for its few bonds to the host, and beside a foreign atom if any is. It needn't be the easiest site. A group's atoms all get the same velocity, and the threshold for a recoil of just one of them could be quite different. A sample was searched again in other functionals. Three thresholds in r²SCAN were checked against electron-beam damage. A threshold's largest part is the energy to free an atom, which was checked by 24 elements' cohesive energies, without zero-point or spin–orbit terms. In r²SCAN those are a mean of 0.36 eV (6%) off, and the differences between elements 0.51 eV (25%), of which 94% have the right sign. The three thresholds meet the marks that were set beforehand, and those differences miss theirs, of 20%. Neither check has a surface of this sort, so it's unchecked."], "members": [{"member": "0°", "r²SCAN": 11.1}, {"member": "25°", "note": "After a weaker kick it comes back while moving fast sideways, and might then bounce off.", "r²SCAN": 12.5}, {"member": "50°", "note": "It probably has to squeeze past another atom.", "r²SCAN": 13.2}]}, {"quantity": "the frozen removal energy, in eV", "methods_and_checks": ["In VASP, on few k-points. The energy to take the kicked atoms far away with every atom frozen, theirs and the slab's, as single points on the r²SCAN structure. The slab and the free atoms are each neutral, and each the lowest that a few starting spins led to. The other methods start from r²SCAN's electronic states, and only rVV10 has long-range dispersion. Nothing relaxes, so it's more than a desorption energy. It can't be measured."], "members": [{"member": "0°", "r²SCAN": 9.51, "r²SCAN+rVV10": 9.58, "PBEsol": 9.54, "RPBE": 8.68, "HSE06": 9.02}, {"member": "25°", "r²SCAN": 9.51, "r²SCAN+rVV10": 9.58, "PBEsol": 9.54, "RPBE": 8.68, "HSE06": 9.02}, {"member": "50°", "r²SCAN": 9.51, "r²SCAN+rVV10": 9.58, "PBEsol": 9.54, "RPBE": 8.68, "HSE06": 9.02}], "agreement": {"margin": 0.1, "all methods": {"on_each_member's_sign": {"agree": 3, "disagree": 0}, "on_each_pair's_order": {"agree": 0, "disagree": 0, "too_close_to_tell": 3}}, "r²SCAN+rVV10 against r²SCAN": {"on_each_member's_sign": {"agree": 3, "disagree": 0}, "on_each_pair's_order": {"agree": 0, "disagree": 0, "too_close_to_tell": 3}, "mean_difference": 0.07, "mean_absolute_difference_as_percent_of_the_mean_size": 0.7, "mean_absolute_difference_in_changes_between_members_as_percent_of_their_mean_size": null}, "PBEsol against r²SCAN": {"on_each_member's_sign": {"agree": 3, "disagree": 0}, "on_each_pair's_order": {"agree": 0, "disagree": 0, "too_close_to_tell": 3}, "mean_difference": 0.03, "mean_absolute_difference_as_percent_of_the_mean_size": 0.3, "mean_absolute_difference_in_changes_between_members_as_percent_of_their_mean_size": null}, "RPBE against r²SCAN": {"on_each_member's_sign": {"agree": 3, "disagree": 0}, "on_each_pair's_order": {"agree": 0, "disagree": 0, "too_close_to_tell": 3}, "mean_difference": -0.83, "mean_absolute_difference_as_percent_of_the_mean_size": 8.7, "mean_absolute_difference_in_changes_between_members_as_percent_of_their_mean_size": null}, "HSE06 against r²SCAN": {"on_each_member's_sign": {"agree": 3, "disagree": 0}, "on_each_pair's_order": {"agree": 0, "disagree": 0, "too_close_to_tell": 3}, "mean_difference": -0.49, "mean_absolute_difference_as_percent_of_the_mean_size": 5.2, "mean_absolute_difference_in_changes_between_members_as_percent_of_their_mean_size": null}}}]}